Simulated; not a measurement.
{"formula": "CoAl2O4", "space_group": "P3m1", "property": "effective masses", "method": {"name": "r²SCAN+U without spin–orbit coupling or phonons, as the bare bands' conductivity masses, averaged over each edge's carriers at 300 K", "program": "The DFT code and BoltzTraP2 26.3.1"}, "notes": ["A carrier's mass is the harmonic mean over directions.", "The distance to the next band is the least at one k-point, among the states within 0.1 eV of the edge.", "The masses are averaged over magnetic domains.", "A density-of-states mass is that of one band with both spins which would hold as many carriers.", "The moments are held in their order, which a real crystal may have lost at 300 K. Another order, even of nearly the same energy, can halve or double a heavy mass.", "Values are capped at 50 mₑ. A heavier mass is only rough, and the interpolation's noise can make it far too light.", "These masses can depend strongly on the U, and with the same U two codes differed by a quarter in one of our tests. Real carriers in such a crystal may hop as small polarons, which are left out.", "The remaining notes are on the crystal's structure and ground state.", "In our tests on oxides, the gap in r²SCAN with a U missed measured ones by 0.5 eV on average, and was about as often too wide as too narrow.", "r²SCAN+U can choose the wrong magnetic order, or give one to a crystal that really has none."], "caution": "Some of these results are doubtful; see the notes after them.", "structure": {"cell": {"a": 5.727, "c": 14.065}, "sites": [["Co", "1a", 0, 0, 0], ["Co", "1a", 0, 0, 0.2493], ["Co", "1a", 0, 0, 0.6234], ["Co", "1b", "1/3", "2/3", 0.3374], ["Co", "1b", "1/3", "2/3", 0.5817], ["Co", "1c", "2/3", "1/3", 0.9187], ["Al", "1b", "1/3", "2/3", 0.961], ["Al", "1c", "2/3", "1/3", 0.2927], ["Al", "1c", "2/3", "1/3", 0.6701], ["Al", "3d", 0.1684, 0.8316, 0.7937], ["Al", "3d", 0.5001, 0.4999, 0.1268], ["Al", "3d", 0.8353, 0.1647, 0.4577], ["O", "1a", 0, 0, 0.387], ["O", "1a", 0, 0, 0.8575], ["O", "1b", "1/3", "2/3", 0.1958], ["O", "1b", "1/3", "2/3", 0.7239], ["O", "1c", "2/3", "1/3", 0.0575], ["O", "1c", "2/3", "1/3", 0.5406], ["O", "3d", 0.154, 0.846, 0.5283], ["O", "3d", 0.1857, 0.8143, 0.0481], ["O", "3d", 0.4795, 0.5205, 0.8731], ["O", "3d", 0.522, 0.478, 0.381], ["O", "3d", 0.8135, 0.1865, 0.2042], ["O", "3d", 0.8352, 0.1648, 0.7192]], "relaxed_in": "r²SCAN+U (U = 2.3 eV on Co)", "starting_structure": "a calculated one from the Materials Project"}, "values": {"electron_mass_mₑ": "over 50", "electron_masses_by_direction_mₑ": {"in the ab plane": "over 50", "along c": "over 50"}, "electron_density_of_states_mass_mₑ": 12, "effective_density_of_conduction_states_at_300_K_per_cm3": 9.9e+20, "conduction_bottom_at": "Γ", "distance_to_the_next_conduction_band_of_its_spin_eV": 0.13, "distance_to_the_conduction_bottom_of_the_other_spin_eV": 0.07, "hole_mass_mₑ": 9.4, "hole_masses_by_direction_mₑ": {"in the ab plane": 6.3, "along c": "over 50"}, "hole_density_of_states_mass_mₑ": 6.7, "effective_density_of_valence_states_at_300_K_per_cm3": 4.4e+20, "valence_top_at": "M", "distance_to_the_next_valence_band_of_its_spin_eV": 0.21, "distance_to_the_valence_top_of_the_other_spin_eV": 0.42}, "ground_state": {"method": "r²SCAN+U", "program": "dft", "energy_above_hull_meV_per_atom": 14, "magnetic_order": "ferrimagnetic"}, "notes_on_the_results": {"notes": ["Electrons, whose edge lies at Γ: 52 mₑ in the ab plane and 5900 along c, with a harmonic mean of 78. Their density-of-states mass, that of one band with both spins which would hold as many carriers as all their valleys do, is 11.6 mₑ. At the edge's own wavevector, the next band of its spin lies 0.24 eV higher. Among the states within 0.1 eV of the edge, that vertical distance falls to about 0.13 eV. The other spin's edge lies about 0.07 eV higher.", "Holes, whose edge lies at M: 6.28 mₑ in the ab plane and 13000 along c, with a harmonic mean of 9.42. Their density-of-states mass, that of one band with both spins which would hold as many carriers as all their valleys do, is 6.73 mₑ. At the edge's own wavevector, the next band of its spin lies 0.49 eV lower. Among the states within 0.1 eV of the edge, that vertical distance falls to about 0.21 eV. The other spin's edge lies about 0.42 eV lower.", "The remaining notes are on the crystal's structure and ground state.", "The crystal lies 14 meV per atom above another structure of this formula, one from the Materials Project in space group Fd-3m."], "on_the_method": {"known_error": "We have no test on magnets or on bands as narrow as its electrons' and holes', whose masses depend strongly on the functional and the U, and whose real carriers often hop as small polarons."}}, "run_times": {"this_property": ["r²SCAN+U single point with band energies, 4 runs (42 atoms, 120 k-points, spin-polarised): from 78 s (bands at 39 k-points) to 8.8 min (bands at 253 k-points) on 16 vCPUs, summing to 23 min.", "BoltzTraP2, band interpolation and Boltzmann transport (42 atoms, 14 bands, 252 irreducible k-points): 7 s on 4 vCPUs (Intel Xeon).", "Together these used 6.2 vCPU-hours."]}}